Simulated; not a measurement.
{"formula": "CaLa2O4", "space_group": "Pnma", "property": "spin–orbit splittings at the band edges", "method": {"name": "r²SCAN with spin–orbit coupling", "program": "dft", "known_error": "In our tests on 11 semiconductors with no atom heavier than tellurium, r²SCAN's split-off energies were typically 5% under the measured ones (in Carrier and Wei, arXiv:cond-mat/0403409), while its gaps are usually too narrow, and its spin splittings have had only one test against measurement (Sakano et al., arXiv:1205.3005)."}, "notes": ["The bands, and so the gap, were made self-consistent with spin–orbit coupling, with no atom moved.", "The crystal has an inversion, which with time reversal keeps every level twofold, so no band's spins are split.", "Coordinates of k are in the reciprocal axes of the conventional cell.", "The remaining notes are on the crystal's structure and ground state.", "The gap in r²SCAN is typically 20 to 30% too narrow, by our tests."], "caution": "The crystal's structure or ground state is in some doubt; see the notes after the results.", "structure": {"cell": {"a": 10.267, "b": 3.614, "c": 11.965}, "sites": [["Ca", "4c", 0.2514, 0.25, 0.1394], ["La", "4c", 0.0643, 0.25, 0.8767], ["La", "4c", 0.1046, 0.25, 0.3914], ["O", "4c", 0.0587, 0.25, 0.5937], ["O", "4c", 0.2668, 0.25, 0.7946], ["O", "4c", 0.3358, 0.25, 0.504], ["O", "4c", 0.5389, 0.25, 0.302]], "relaxed_in": "r²SCAN", "starting_structure": "a guess, made by putting other elements into a known structure and scaling its cell"}, "values": {"r²SCAN_gap_without_the_coupling_eV": 3.49, "r²SCAN_gap_with_the_coupling_eV": 3.47, "valence_top_at": "near k = (0, 0.42, 0)", "conduction_bottom_at": "Γ", "valence_spin_splitting_meV": 0, "valence_spin_splitting_coefficient_α_eV_Å": 0, "conduction_spin_splitting_meV": 0, "conduction_spin_splitting_coefficient_α_eV_Å": 0}, "ground_state": {"method": "r²SCAN", "program": "dft", "energy_above_hull_meV_per_atom": 131, "magnetic_order": "none"}, "notes_on_the_results": {"notes": ["Without the coupling, neither edge is a threefold level that lies clear of the other bands, so no split-off energy is given.", "The remaining notes are on the crystal's structure and ground state.", "The crystal's relaxation moved far from the starting structure."]}, "run_times": {"this_property": ["r²SCAN+SOC single point with band energies (28 atoms, 24 k-points, with a search for the band edges over many further k-points): 53 s on 16 vCPUs (AMD EPYC)."]}}